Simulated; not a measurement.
{"layers_of": "Cp", "formula": "C5H5", "series": "Only the coverage changes.", "abbreviations": {"Cp": "cyclopentadienyl, C5H5"}, "face": "Ir(100)", "about": "Part of a network of reactions for the thermal atomic layer deposition of Ir on itself. The slab was cut from the crystal at rev-vdW-DF2's lattice (a = 3.859 Å), and is 7.7 Å thick, with its lowest 60% of atoms held. In rev-vdW-DF2 its surface energy is 22% above that of the lowest face that was tried, (111). In rev-vdW-DF2's tests of this slab with Cl, CO and an adatom, a finer k-mesh than the energies' moved an energy of adsorption by up to 0.009 eV (0.5%), a wider cell (where the site was the same) by 0.02 eV (0.9%), and more held layers by 0.06 eV (3.3%), where the percentages are of those energies' mean size. This face is as it was cut. A real clean Ir(100) takes on a denser, nearly hexagonal top layer, which many adsorbates undo, and which wasn't calculated.", "method": "Plane-wave PAW DFT in our DFT code. rev-vdW-DF2 made the structures and vibrations, from starts that learned potentials proposed, and r²SCAN+rVV10, optB88-vdW and RPBE are single points on those structures. optB88-vdW is close kin to rev-vdW-DF2, so their agreement shows little. RPBE has no dispersion, so it binds large fragments too weakly, to the slab and to each other. A star marks what is adsorbed. Energies are electronic, with no zero-point energy unless they say so. PET-MAD ran with D3 dispersion. The slab is Ir80, with its lowest 48 atoms held, in a cell of 1.19 nm² by 27.5 Å, with a dipole correction. Its k-mesh is 2×2 shifted for structures and 3×3 shifted for energies, which are extrapolated from a Gaussian smearing of 0.2 eV. Each energy had a search for lower electronic states. rev-vdW-DF2's also tested for a magnet, and the other methods have spin only where it found one. Each layer is the lowest that was found with every copy whole and touching the slab, and with no atom of the slab over about 1.8 Å from its site. It has to repeat with the cell, so an order that doesn't fit is missed. Copies may not come within bonding distance, of about 1.25 single bonds, except by metal, Si or B atoms, or as bare P. Nothing here tests a layer against breaking up, or against a compound of the film. The cell holds only a few copies, and some counts can't pack evenly in it. So where the binding jumps, and by how much, depends on the cell as well as on the ligand. ", "known_errors": ["Against 9 binding energies of H, O and small molecules on Ru, Rh and Ir, derived from measurements, the mean absolute error was 0.33 eV (29% of the mean size) in rev-vdW-DF2, 0.49 (43%) in r²SCAN+rVV10, 0.33 (29%) in optB88-vdW and 0.29 (25%) in RPBE. In rev-vdW-DF2, all of them were too strong. RPBE's error is mostly that of NH₃ and two alkanes, which it binds too weakly or not at all. In rev-vdW-DF2, 7 differences between them of over 0.2 eV (0.61 on average) were 25% off, and 100% had the right sign. So rev-vdW-DF2 missed our pass mark (0.2 eV and 25%, with differences under 50% off and 85% right in sign). Trends between faces are barely tested. No measured case had a halogen, a precursor or a large ligand, or was on Mo or a compound.", "Against the 7 densest layers seen in vacuum on Ru and Rh, the mean absolute error was 0.10 of a layer (17% of the mean size) in rev-vdW-DF2, 0.14 (23%) in r²SCAN+rVV10, 0.10 (17%) in optB88-vdW and 0.08 (14%) in RPBE. Ours end where one more molecule binds by under 30 kT, partly at assumed temperatures, and Cl's and Br's were 56% and 31% too dense in rev-vdW-DF2, though slow sticking may limit the measured ones. Against 2 measured falls of binding with coverage on Ru, the mean absolute error was 0.18 eV (41% of the mean size) in rev-vdW-DF2, 0.15 (34%) in r²SCAN+rVV10, 0.18 (40%) in optB88-vdW and 0.07 (16%) in RPBE. So rev-vdW-DF2 met our pass mark (20% in the layers, and 0.2 eV and 50% in the falls). No measured case was of a large ligand, or on Mo or a compound.", "For 42 random fragments and faces, a search twice as long from another seed differed by 0.010 eV a copy on average over 216 counts (4% of their mean change with coverage), and 0.24 at worst, where no atom of the slab had moved by over 0.8 Å. Where one had, it was 0.037 eV a copy on average over 69 counts (11% of their mean change with coverage), and 0.23 at worst.", "In 54 random cases with no spin in the narrower cells, VASP's r²SCAN+rVV10 gave the changes in a copy's mean energy with coverage within 0.011 eV of this program's on average (2.4% of their mean size), and 0.05 eV at worst."], "search": "At each count the learned potential PET-MAD began 48 to 96 relaxations, of ordered and random arrangements and of changes to the lowest. Another learned potential also ranked the lowest, with short anneals. DFT relaxed up to 4 of each count, and a lower one may exist.", "reaction": "5 CH4(g) → (Cp)* + 7.5 H2(g)", "how_to_read": "A further copy's energy is the mean for those added since the row before. Structures have z from the clean slab's highest atom, and leave out H. Distances between copies leave out H.", "clean_face_in_rev-vdW-DF2": {"sides_Å": [[10.91, 0.0], [0.0, 10.91]], "repeats_of_its_smallest_cell": 16, "work_function_eV": 5.81, "highest_atoms_Å": "Ir 1.36 1.36 -1.82; Ir 1.36 4.09 -1.82; Ir 1.36 6.82 -1.82; Ir 1.36 9.55 -1.82; Ir 4.09 1.36 -1.82; Ir 4.09 4.09 -1.82; Ir 4.09 6.82 -1.82; Ir 4.09 9.55 -1.82; Ir 6.82 1.36 -1.82; Ir 6.82 4.09 -1.82; Ir 6.82 6.82 -1.82; Ir 6.82 9.55 -1.82; Ir 9.55 1.36 -1.82; Ir 9.55 4.09 -1.82; Ir 9.55 6.82 -1.82; Ir 9.55 9.55 -1.82; Ir 0.00 0.00 0.00; Ir 0.00 2.73 0.00; Ir 0.00 5.46 0.00; Ir 0.00 8.19 0.00; Ir 2.73 0.00 0.00; Ir 2.73 2.73 0.00; Ir 2.73 5.46 0.00; Ir 2.73 8.19 0.00; Ir 5.46 0.00 0.00; Ir 5.46 2.73 0.00; Ir 5.46 5.46 0.00; Ir 5.46 8.19 0.00; Ir 8.19 0.00 0.00; Ir 8.19 2.73 0.00; Ir 8.18 5.46 0.00; Ir 8.19 8.19 0.00"}, "layers": [{"copies": 1, "per_nm²": 0.8, "each_further_copy_eV": {"rev-vdW-DF2": 2.88, "r²SCAN+rVV10": 3.26, "optB88-vdW": 3.01, "RPBE": 4.8, "range": "1.92 eV, 55% of their mean size (0.38 eV without RPBE)", "signs": "agree"}, "in_rev-vdW-DF2": {"copies_by_their_bonds": {"C to 1 Ir (×5)": 1}, "bonds_to_the_slab_Å": {"C–Ir": "2.15 to 2.29"}, "mean_bader_charge_e": -0.12, "work_function_eV": 4.92, "largest_move_of_a_slab_atom_Å": 0.12, "structure_Å": "C 7.57 5.05 2.05; C 6.08 4.84 2.02; C 5.85 3.35 2.05; C 7.17 2.71 2.16; C 8.19 3.71 2.15"}}, {"copies": 2, "per_nm²": 1.7, "each_further_copy_eV": {"rev-vdW-DF2": 2.99, "r²SCAN+rVV10": 3.39, "optB88-vdW": 3.12, "RPBE": 4.98, "range": "1.99 eV, 55% of their mean size (0.40 eV without RPBE)", "signs": "agree"}, "mean_of_all_copies_eV": {"rev-vdW-DF2": 2.94, "r²SCAN+rVV10": 3.32, "optB88-vdW": 3.06, "RPBE": 4.89}, "in_rev-vdW-DF2": {"copies_by_their_bonds": {"C to 1 Ir (×5)": 2}, "bonds_to_the_slab_Å": {"C–Ir": "2.14 to 2.29"}, "to_the_nearest_other_copy_Å": "4.10", "mean_bader_charge_e": -0.2, "work_function_eV": 4.3, "largest_move_of_a_slab_atom_Å": 0.13, "structure_Å": "C 8.82 8.81 2.01; C 8.58 10.30 2.05; C 9.89 10.95 2.15; C 10.93 9.96 2.15; C 10.32 8.62 2.04; C 3.36 7.56 2.01; C 4.86 7.76 2.04; C 5.47 6.42 2.15; C 4.45 5.42 2.15; C 3.13 6.07 2.05"}}, {"copies": 3, "per_nm²": 2.5, "each_further_copy_eV": {"rev-vdW-DF2": 3.3, "r²SCAN+rVV10": 3.69, "optB88-vdW": 3.45, "RPBE": 5.57, "range": "2.27 eV, 57% of their mean size (0.39 eV without RPBE)", "signs": "agree"}, "mean_of_all_copies_eV": {"rev-vdW-DF2": 3.06, "r²SCAN+rVV10": 3.45, "optB88-vdW": 3.19, "RPBE": 5.12}, "in_rev-vdW-DF2": {"copies_by_their_bonds": {"C to 1 Ir (×5)": 3}, "bonds_to_the_slab_Å": {"C–Ir": "2.14 to 2.44"}, "to_the_nearest_other_copy_Å": "3.25 to 3.63", "mean_bader_charge_e": -0.28, "work_function_eV": 3.93, "largest_move_of_a_slab_atom_Å": 0.12, "structure_Å": "C 0.62 4.83 2.01; C 2.11 5.09 2.04; C 2.77 3.77 2.15; C 1.78 2.74 2.14; C 0.43 3.34 2.03; C 4.88 8.68 2.03; C 3.37 8.78 2.00; C 3.02 10.24 2.04; C 4.28 10.98 2.14; C 5.39 10.07 2.13; C 8.82 10.34 2.01; C 10.33 10.38 2.02; C 10.79 8.96 2.10; C 9.63 8.10 2.13; C 8.42 8.90 2.07"}}, {"copies": 4, "per_nm²": 3.4, "each_further_copy_eV": {"rev-vdW-DF2": 3.3, "r²SCAN+rVV10": 3.71, "optB88-vdW": 3.45, "RPBE": 5.66, "range": "2.36 eV, 59% of their mean size (0.41 eV without RPBE)", "signs": "agree"}, "mean_of_all_copies_eV": {"rev-vdW-DF2": 3.12, "r²SCAN+rVV10": 3.51, "optB88-vdW": 3.26, "RPBE": 5.25}, "in_rev-vdW-DF2": {"copies_by_their_bonds": {"C to 1 Ir (×5)": 4}, "bonds_to_the_slab_Å": {"C–Ir": "2.13 to 2.36"}, "to_the_nearest_other_copy_Å": "3.31 to 3.33", "mean_bader_charge_e": -0.33, "work_function_eV": 3.69, "largest_move_of_a_slab_atom_Å": 0.12, "structure_Å": "C 8.53 2.10 2.03; C 8.84 0.62 2.00; C 10.34 0.48 2.02; C 10.90 1.85 2.13; C 9.82 2.80 2.13; C 0.65 7.62 2.00; C 0.29 6.16 2.04; C 1.54 5.40 2.13; C 2.66 6.29 2.12; C 2.16 7.69 2.02; C 3.38 2.11 2.00; C 3.08 0.63 2.03; C 4.37 -0.07 2.13; C 5.44 0.88 2.13; C 4.89 2.25 2.02; C 5.75 7.49 2.04; C 6.11 6.03 2.00; C 7.62 5.95 2.02; C 8.12 7.35 2.12; C 7.00 8.25 2.13"}}, {"copies": 5, "per_nm²": 4.2, "each_further_copy_eV": {"rev-vdW-DF2": 9.14, "r²SCAN+rVV10": 9.98, "optB88-vdW": 8.81, "RPBE": 10.52, "range": "1.71 eV, 18% of their mean size (1.17 eV without RPBE)", "signs": "agree"}, "mean_of_all_copies_eV": {"rev-vdW-DF2": 4.32, "r²SCAN+rVV10": 4.81, "optB88-vdW": 4.37, "RPBE": 6.31}, "in_rev-vdW-DF2": {"copies_by_their_bonds": {"C to 1 Ir (×5)": 3, "C to 1 Ir": 2}, "bonds_to_the_slab_Å": {"C–Ir": "2.12 to 2.46"}, "to_the_nearest_other_copy_Å": "3.09 to 3.28", "mean_bader_charge_e": -0.25, "work_function_eV": 4.14, "largest_move_of_a_slab_atom_Å": 0.17, "structure_Å": "C 6.67 0.36 4.44; C 6.14 -0.47 3.49; C 5.53 0.33 2.39; C 5.83 1.72 2.82; C 6.51 1.73 4.01; C 8.83 10.27 1.97; C 10.28 10.63 2.03; C 11.03 9.39 2.12; C 10.14 8.26 2.11; C 8.74 8.77 2.01; C 2.29 0.99 2.82; C 1.68 1.11 4.04; C 1.70 2.51 4.42; C 2.28 3.23 3.41; C 2.72 2.32 2.33; C 4.82 7.76 1.99; C 3.33 7.62 1.98; C 3.04 6.15 2.01; C 4.33 5.45 2.13; C 5.40 6.41 2.12; C 10.34 4.82 2.00; C 10.34 3.31 1.99; C 8.92 2.88 2.07; C 8.09 4.05 2.11; C 8.91 5.25 2.07"}}], "denser_layers": "The search stopped once further copies bound over 3.5 eV more weakly than a lone one on PET-MAD. Beyond 4 in the cell further copies bind over 3.5 eV more weakly than a lone one in rev-vdW-DF2, so those rows are forced packings. A real layer may saturate well before that.", "whether_the_methods_agree_on_further_copies": {"margin_eV": 0.05, "on_each_member's_sign": {"agree": 5, "disagree": 0}, "on_each_pair's_order": {"agree": 9, "disagree": 0, "too_close_to_tell": 1}}, "run_times": ["a search for a fragment's layers with the learned potential PET-MAD (130 atoms): 1,144 s on 16 vCPUs (Intel Xeon).", "anneals by molecular dynamics, and relaxations with a learned potential, and not DFT, 5 runs (90 to 130 atoms): 88 to 145 s each on one shared H100.", "relaxations with a learned potential, and not DFT, 5 runs (90 to 130 atoms): 1 to 4 s each on one shared H100.", "rev-vdW-DF2 relaxation of a slab in our DFT code, 17 runs (80 to 130 atoms): 58 to 641 s each on 16 vCPUs (AMD EPYC, Intel Xeon).", "rev-vdW-DF2 single point on a slab in our DFT code, with a search for lower electronic states, 7 runs (80 to 130 atoms): 70 to 793 s each on 16 vCPUs (AMD EPYC, Intel Xeon).", "r²SCAN+rVV10 single point on a slab in our DFT code, with a search for lower electronic states, 6 runs (80 to 130 atoms): 240 to 704 s each on 16 vCPUs (AMD EPYC, Intel Xeon).", "optB88-vdW single point on a slab in our DFT code, with a search for lower electronic states, 6 runs (80 to 130 atoms): 65 to 107 s each on 16 vCPUs (AMD EPYC).", "RPBE single point on a slab in our DFT code, with a search for lower electronic states, 6 runs (80 to 130 atoms): 49 to 142 s each on 16 vCPUs (AMD EPYC, Intel Xeon)."]}